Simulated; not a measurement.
{"formula": "Ce2CuGe6", "space_group": "Amm2", "property": "magnetic moments under pressure", "method": {"name": "r²SCAN, from cells of slightly less and more volume with the shape and atoms relaxed, at 0 K", "program": "dft", "known_error": "In our tests of r²SCAN on three strongly magnetic metals, the net moment's fall with pressure was within 12% of the measured one in two of them, but three times too small in YFe₂, and in 29 crystals whose d ln m/d ln V was 1 or more, another meta-GGA found no magnetic order in half, and typically differed by a factor of two in the rest."}, "notes": ["The remaining notes are on the crystal's structure and ground state.", "A real form can lie above another if it is made at high pressure or temperature. DFT can also misrank two forms, as r²SCAN puts rutile above anatase, and hcp Co above bcc.", "r²SCAN leaves the 4f electron of trivalent Ce at the Fermi level, which can make an insulator a metal. A partly filled 4f shell has several states in r²SCAN, and a calculation can end in one that is up to 0.1 eV per atom above the lowest.", "r²SCAN can give a metal moments that are too large, or that the real one lacks, and can choose the wrong order."], "caution": "Some of these results are doubtful; see the notes after them.", "structure": {"cell": {"a": 4.19, "b": 4.101, "c": 21.709}, "sites": [["Ce", "2a", 0, 0, 0], ["Ce", "2a", 0, 0, 0.3317], ["Cu", "2b", 0.5, 0, 0.5562], ["Ge", "2a", 0, 0, 0.6133], ["Ge", "2a", 0, 0, 0.7262], ["Ge", "2b", 0.5, 0, 0.1137], ["Ge", "2b", 0.5, 0, 0.2272], ["Ge", "2b", 0.5, 0, 0.4469], ["Ge", "2b", 0.5, 0, 0.8791]], "relaxed_in": "r²SCAN", "starting_structure": "a calculated one from the Materials Project"}, "values": {"log_moment_slope_with_log_volume": null, "hydrostatic_bulk_modulus_GPa": null}, "ground_state": {"method": "r²SCAN", "program": "dft", "energy_above_hull_meV_per_atom": 62, "magnetic_order": "ferrimagnetic", "kind_of_order_is_decided_in_this_method": false}, "notes_on_the_results": {"notes": ["The atoms move on by up to 0.29 Å once they are relaxed more tightly, even with no strain, so the numbers that follow may be far off, and don't count as results. With 2% less and more volume (steps of 0.02 in ln V), and the shape and atoms relaxed, in the same magnetic order, the pressure changes by +1.61 and −1.42 GPa, which is a bulk modulus of 75.8 GPa. Each 1% of volume changes a by 0.42%, b by 0.29% and c by 0.29%. The integral of the spin density's size, which is 0.22 μB per atom, changes by +0.10% when squeezed and by +2.08% when stretched, but some spins turn over, so no slope is given.", "Its elastic constants didn't settle whether the structure is mechanically stable, and these results are for it with its symmetry kept.", "The remaining notes are on the crystal's structure and ground state.", "The crystal lies 62 meV per atom above another structure of this formula, one built by analogy with a form of Dy₂PdGe₆, in space group Cmce.", "The magnetic order is undecided, since the lowest states are too close to rank with confidence.", "In its magnetic order, a distortion shifts atoms by up to 0.01 Å, which is averaged out in the structure that is given."]}, "run_times": {"this_property": ["r²SCAN relaxation in a fixed cell, with its SCF unconverged, 8 runs (18 atoms, 240 k-points, spin-polarised): 14 to 18 min each on 16 vCPUs (AMD EPYC), summing to 2.1 h.", "r²SCAN relaxation in a fixed cell, 8 runs (18 atoms, 240 k-points, spin-polarised): from 62 min (6 steps) to 2.8 h (18 steps) on 32 vCPUs (AMD EPYC), summing to 16 h.", "r²SCAN relaxation in a fixed cell (18 atoms, 240 k-points, spin-polarised, 15 steps): 2.5 h on 16 vCPUs (AMD EPYC).", "Together these used 578 vCPU-hours."]}}